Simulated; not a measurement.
{"material": "amorphous Al₃O₃N", "defect": "Si in place of Al", "method": "These results are calculated by density functional theory, in the hybrid HSE06 unless a key names another functional. The film is modelled by 6 periodic cells, with no surface, which were chosen from 12 for a low energy and a wide gap. First the learned potential PET-MAD-S 1.6 quenched them from the melt at about 60 K/ps, with springs to keep hot anions from pairing. r²SCAN then aged each by keeping whichever of over 100 local disturbances lowered it, and r²SCAN+rVV10 relaxed it to zero stress. Plain r²SCAN then relaxed its atoms once more. Each site is a random Al atom of a cell. The film only relaxes about the defect, and isn't melted or annealed with it, so an impurity that was there during growth may be bonded otherwise. Our plane-wave PAW DFT code relaxed each charge at fixed volume and spin, first in r²SCAN (500 eV) from distorted starts and from the neighbouring charges' structures, and then in HSE06 (450 eV) from the best of those, at the k-point (¼, ¼, ¼), with Γ too for the band edges. Spin–orbit coupling and zero-point motion are left out. Charged cells have Kumagai and Oba's correction, and vertical levels that of Gake et al., both in our own code, with the film's dielectric constants from perturbation theory in r²SCAN, at Γ in one to three of its cells.", "known_error": "In our tests, mostly on vacancies, H and main-group guests in oxides and nitrides, a site's thermodynamic level in HSE06 moved by 0.05 eV in VASP at the same structures (root mean square), by 0.2 in a cell four times as large, and by 0.2 with 60% more starts, which moved a mean of six sites by 0.1. Most hardly moved, and a few by 1 eV or more. Those starts moved HSE06's vertical levels by 0.4 eV, and formation energies in both HSE06 and r²SCAN by 0.2, apart from two sites in Si₃N₄. Where we compared them, HSE06's gaps of such cells lay from about 1.5 eV under measured ones (SiO₂ and AlN) to about 1 over (Nb₂O₅), so whether a level near an edge is in a real film's gap isn't settled.", "check_against_measurements": "We found no measured level of an identified defect in an amorphous nitride. In HSE06, eleven vertical levels in amorphous oxides were 0.9 eV from measured absorption, photoemission and detrapping energies (root mean square), which misses our bar of 0.6, though an absorption also has the attraction that these leave out. The error in a change was 1.2 eV, against 2.1 for predicting none. HSE06's thermodynamic levels in two silicate glasses failed against redox potentials in melts: under 80% of pairs were in order, and changes were worse than predicting none. A melt compensates each charge and these cells don't, and the errors follow the defect's charge, by about 1 eV for each unit.", "definitions": "A level is the Fermi level at which two relaxed charges are equal in energy, whatever barrier lies between them. A vertical level keeps the atoms of its first charge, and has no attraction between electron and hole. Each method's edges are its own highest filled and lowest empty levels of the same cell with nothing added. They can be tail states, and they and the film's own traps can lie on the miscoordinated atoms that a fast quench leaves. U is the level at which a charge gains an electron less that at which it loses one. It is given only at sites where every carrier is on or beside the defect, and the spin on the Si changes in both steps with no bond between anions made or broken, so its mean needn't be the difference of the mean levels. A carrier counts as spread if under about half of it lies in a sphere of 15 atoms' volume. So small a cell can't hold a shallow, hydrogen-like state. A state with no unpaired electron is spin-restricted. Each method has its own state of each charge, which is the lowest that it found, except that one with a spread carrier has to be 0.7 eV lower to count, and one with a carrier trapped elsewhere 0.5 eV. Charges that weren't tried can be lower, as the film itself can trap further carriers. A bond is any contact within 0.45 Å of the covalent radii's sum that no third atom bridges at over 80°. Formation energies have the Fermi level at the method's own valence edge, and exchange atoms with Si and fcc Al. They leave out what the glass itself gained, where undoing the defect shows a gain. If the Si held all the change, its formal valence would be the charge plus 3. An atom's spin or share is that in its Voronoi cell.", "charges_tried": ["+1", "0", "−1"], "site": "4 of 6", "place_angstrom": [7.94, 3.29, 3.18], "bonds_of_the_Al_that_was_there_in_r2scan": "O at 1.76, O at 1.77, O at 1.79, N at 1.85 Å", "the_host_cells_atoms_by_number_of_bonds_in_r2scan": {"Al": {"4": 29, "5": 16, "6": 3}, "N": {"4": 16}, "O": {"2": 1, "3": 42, "4": 5}}, "structure_before_relaxing_made_from_the_r2scan_host": {"lattice_angstrom": [[10.867, 0.032, 0.323], [0.03, 10.801, -0.168], [0.323, -0.176, 10.201]], "positions_angstrom": {"Al1": [8.42, 8.91, 3.01], "Al2": [0.63, 2.0, 0.18], "Al3": [10.52, 3.15, 3.04], "Al4": [3.74, 2.81, 6.39], "Al5": [0.48, 2.15, 5.44], "Al6": [8.41, 2.18, 0.56], "Al7": [3.02, 9.29, 7.43], "Al8": [0.79, 8.42, 1.9], "Al9": [9.64, 0.37, 3.91], "Al10": [4.62, 0.62, 4.37], "Al11": [5.89, 6.24, 8.7], "Al12": [7.12, 0.66, 9.19], "Al13": [9.98, 8.2, 4.77], "Al14": [3.56, 6.54, 3.0], "Al15": [8.2, 8.59, 8.22], "Al16": [5.69, 3.24, 8.76], "Al17": [5.46, 9.63, 2.67], "Al18": [10.38, 7.27, 10.14], "Al19": [1.35, 10.23, -0.14], "Al20": [2.68, 3.59, 2.05], "Al21": [4.5, 5.79, 6.05], "Al22": [10.77, 0.24, 8.13], "Al23": [1.92, 7.55, 5.52], "Al24": [1.2, 6.35, 7.61], "Al25": [5.73, 9.75, 7.4], "Al26": [9.29, 10.25, 0.43], "Al27": [5.04, 4.09, 3.75], "Al28": [6.62, 2.37, 5.86], "Al29": [2.7, 4.02, 9.02], "Al30": [1.66, 10.26, 5.07], "Al31": [8.18, 10.51, 6.19], "Al32": [10.55, 4.17, 10.3], "Al33": [7.48, 7.21, 5.86], "Al34": [1.64, 0.78, 2.92], "Al35": [6.42, 7.04, 2.78], "Al36": [2.02, 4.36, 4.89], "Al37": [6.06, 8.9, 0.35], "Al38": [4.64, 8.32, 5.11], "Al39": [8.88, 5.59, 8.17], "Al40": [1.63, 6.01, 0.58], "Al41": [3.98, 1.18, 9.07], "Al42": [7.18, 4.75, 0.64], "Al43": [5.55, 2.03, 1.54], "Al44": [8.78, 2.62, 7.37], "Al45": [3.51, 8.38, 0.39], "Al46": [9.34, 6.14, 2.41], "Al47": [10.34, 5.14, 5.7], "N48": [0.23, 3.69, 4.44], "N49": [5.63, 1.62, 9.89], "N50": [10.05, 7.76, 2.96], "N51": [3.91, 2.9, 8.22], "N52": [7.1, 3.12, 1.54], "N53": [10.97, 0.22, 9.98], "N54": [10.61, 5.93, 0.98], "N55": [6.92, 8.76, 1.93], "N56": [2.43, 7.35, 1.59], "N57": [1.17, 5.76, 5.88], "N58": [7.54, 6.77, 7.94], "N59": [4.01, 4.24, 5.27], "N60": [8.91, 9.77, 4.66], "N61": [9.94, 2.92, 1.15], "N62": [0.44, 0.64, 4.34], "N63": [1.34, 2.36, 2.03], "O64": [7.81, 0.49, 0.48], "O65": [2.09, 2.67, 5.9], "O66": [2.11, 5.72, 8.95], "O67": [8.9, 4.61, 9.66], "O68": [4.2, 10.71, 7.72], "O69": [7.63, 6.11, 1.67], "O70": [6.78, 3.27, 7.34], "O71": [4.57, 9.62, 1.08], "O72": [3.02, 9.17, 5.45], "O73": [9.3, 10.03, 7.61], "O74": [10.4, 6.51, 8.54], "O75": [9.11, 2.01, 3.49], "O76": [2.49, 4.97, 3.18], "O77": [5.52, 0.72, 2.81], "O78": [7.65, 7.43, 4.01], "O79": [5.82, 6.76, 5.47], "O80": [5.45, 9.88, 4.54], "O81": [2.95, 9.04, 9.32], "O82": [6.18, 4.7, 9.68], "O83": [9.08, 8.48, 9.84], "O84": [1.08, 3.29, 9.18], "O85": [6.74, 9.51, 9.01], "O86": [9.31, 4.34, 6.97], "O87": [0.32, 8.61, 0.16], "O88": [7.3, 8.9, 6.58], "O89": [1.45, 10.5, 6.86], "O90": [1.86, 7.89, 7.26], "O91": [5.19, 5.62, 2.85], "O92": [9.16, 4.6, 3.26], "O93": [9.42, 10.27, 2.18], "O94": [5.35, 7.35, 9.99], "O95": [3.42, 6.83, 4.88], "O96": [2.98, 11.21, 3.88], "O97": [8.21, 1.59, 5.94], "O98": [1.47, 10.12, 1.73], "O99": [6.74, 0.4, 7.42], "O100": [2.67, 4.52, 0.56], "O101": [4.75, 7.98, 3.2], "O102": [4.67, 8.42, 7.0], "O103": [4.6, 5.6, 7.75], "O104": [4.98, 1.72, 5.66], "O105": [6.62, 3.4, 4.35], "O106": [4.33, 3.03, 2.46], "O107": [2.53, 0.9, 10.01], "O108": [0.8, 8.6, 4.63], "O109": [8.37, 2.02, 8.99], "O110": [9.38, 6.77, 5.74], "O111": [10.42, 1.8, 7.26], "Si112": [7.94, 3.29, 3.18]}}, "gap_in_hse06_ev": 4.61, "gap_in_r2scan_ev": 3.72, "levels": [{"charges": "+1/0", "above_valence_edge_in_hse06_ev": 4.97, "below_conduction_edge_in_hse06_ev": -0.36, "above_valence_edge_in_r2scan_ev": 4.2, "notes_on_hse06": ["Here it lies above the conduction edge, so charge 0 is at best metastable."]}, {"charges": "0/−1", "above_valence_edge_in_hse06_ev": 3.57, "below_conduction_edge_in_hse06_ev": 1.04, "above_valence_edge_in_r2scan_ev": 2.96}, {"charges": "+1/−1", "above_valence_edge_in_hse06_ev": 4.27, "below_conduction_edge_in_hse06_ev": 0.34, "above_valence_edge_in_r2scan_ev": 3.58}], "vertical_levels": [{"from_charge": "0", "to_charge": "+1", "above_valence_edge_in_hse06_ev": 2.64, "below_conduction_edge_in_hse06_ev": 1.96}, {"from_charge": "−1", "to_charge": "0", "above_valence_edge_in_hse06_ev": 1.64, "below_conduction_edge_in_hse06_ev": 2.97}], "u_by_charge_in_hse06_ev": {"0": -1.4}, "states_in_hse06": [{"charge": "+1", "unpaired_electrons": 0, "lowest_of_the_charges_tried_at_fermi_levels": "below 4.27 eV", "formation_energy_in_r2scan_ev": -0.61, "correction_included_in_hse06_ev": 0.22, "bonds_of_the_added_Si": "O at 1.65, O at 1.65, O at 1.67, N at 1.73 Å", "unpaired_electrons_tried_in_either_method": [0], "starts": {"HSE06": 1, "r²SCAN": 10}, "largest_force_ev_per_angstrom": 0.028, "relaxed_positions_of_atoms_that_moved_over_0.15_angstrom": {"O92": [8.96, 4.54, 3.23]}}, {"charge": "0", "unpaired_electrons": 1, "carriers": "on or beside the defect", "formation_energy_in_r2scan_ev": 3.59, "bonds_of_the_added_Si": "O at 1.70, O at 1.72, O at 1.72, N at 1.79 Å", "atoms_with_most_spin": [{"atom": "Si112", "spin": 0.28}, {"atom": "Al27", "spin": 0.18, "from_the_added_atom_angstrom": 2.7, "bonds": "O at 1.83, O at 1.85, N at 1.87, O at 1.97 Å"}, {"atom": "O105", "spin": 0.14, "from_the_added_atom_angstrom": 1.7, "bonds": "Si at 1.70, Al at 1.88, Al at 1.97 Å"}], "other_minima": [{"uncorrected_energy_over_this_in_hse06_ev": 0.11, "unpaired_electrons": 1}], "unpaired_electrons_tried_in_either_method": [1], "starts": {"HSE06": 2, "r²SCAN": 15}, "largest_force_ev_per_angstrom": 0.021, "relaxed_positions_of_atoms_that_moved_over_0.15_angstrom": {"Al27": [5.22, 4.1, 3.72], "Al28": [6.6, 2.0, 6.01], "O75": [8.97, 2.11, 3.48], "O97": [8.32, 1.47, 5.98], "O104": [4.88, 1.62, 5.73], "O105": [6.63, 2.89, 4.36], "Si112": [7.81, 3.35, 3.23]}}, {"charge": "−1", "unpaired_electrons": 0, "carriers": "on or beside the defect", "lowest_of_the_charges_tried_at_fermi_levels": "above 4.27 eV", "formation_energy_in_r2scan_ev": 6.55, "correction_included_in_hse06_ev": 0.16, "bonds_of_the_added_Si": "O at 1.69, O at 1.76, N at 1.82 Å", "other_minima": [{"uncorrected_energy_over_this_in_hse06_ev": 0.3, "unpaired_electrons": 0}], "unpaired_electrons_tried_in_either_method": [0, 2], "starts": {"HSE06": 2, "r²SCAN": 23}, "largest_force_ev_per_angstrom": 0.057, "relaxed_positions_of_atoms_that_moved_over_0.15_angstrom": {"Al3": [10.47, 3.3, 3.12], "Al42": [7.27, 4.65, 0.73], "Al47": [10.27, 5.1, 5.41], "N48": [0.34, 3.55, 4.5], "N52": [7.1, 2.95, 1.66], "O65": [2.14, 2.68, 6.05], "O69": [7.71, 5.99, 1.78], "O77": [5.13, 0.6, 2.62], "O92": [9.67, 4.98, 3.61], "O105": [6.72, 3.53, 4.34], "Si112": [7.44, 2.29, 3.32]}}]}